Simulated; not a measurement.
{"formula": "ZnS", "space_group": "F-43m", "property": "a calculation that gave no result", "of": {"calculation": "a search for hops in a learned potential", "settings": {"ion": "S", "by": "interstitial"}}, "method": {"name": "a search for hops in a learned potential, for the crystal as relaxed in r²SCAN", "program": "UPET 0.3.1, and the DFT code"}, "notes": ["The remaining notes are on the crystal's structure and ground state.", "The gap in r²SCAN is typically 20 to 30% too narrow, by our tests."], "structure": {"cell": {"a": 5.39}, "sites": [["Zn", "4a", 0, 0, 0], ["S", "4c", 0.25, 0.25, 0.25]], "relaxed_in": "r²SCAN", "starting_structure": "a measured one from the Crystallography Open Database"}, "ground_state": {"method": "r²SCAN", "program": "dft", "energy_above_hull_meV_per_atom": 0, "magnetic_order": "none"}, "notes_on_the_results": {"notes": ["No barrier is given for interstitial S, since the search in the learned potential failed to reach the saddle of a hop that may decide the barrier, and a second search, in PET-OMat, gave no sound path either. So DFT had no sound path to calculate. The search ran in the learned potential PET-MAD, in a supercell of 54 atoms that repeats every 11.4 Å, with the crystal's lattice held. The interstitial and its saddles were then relaxed again in a cell of 324 atoms (19.8 Å), whose energies are given. The potential has no notion of charge. The interstitial is a pair of S atoms 2.11 Å apart that share one S site. Energies are counted from the interstitial's lowest form. The lowest hops are one of 1.48 Å along ⟨110⟩, with its saddle at 0.13 eV in the smaller cell; one in which 3 atoms move together, by 1.70, 1.10 and 1.08 Å, at 0.28 eV. A saddle that is given only for the smaller cell couldn't be followed into the larger. Of 7 candidate hops, 5 were followed to a saddle, and 3 of those proved to be several hops in a row. As the potential relaxes them, without DFT, the hops that it followed to a saddle cross the crystal in all three directions at 0.28 eV, which is at best an upper limit. That figure doesn't count as a value. Halfway along, and roughly relaxed by the potential in the smaller cell, one hop whose saddle wasn't reached lies at 0.22 eV. The search broke down there, so that is no result. Every barrier, place, length and energy here, but the perfect crystal's, comes from structures that the learned potential relaxed and DFT didn't. Fixed settings of the search for hops, unless a run says otherwise: BFGS relaxes the defect's forms to 0.015 eV/Å or for 150 steps, whichever comes first. A band starts with 5 to 9 images between its ends, and has springs of 1 eV/Å² and the improved tangent. FIRE moves it to 0.3 eV/Å or for 25 steps, and then, with its top image climbing and looser limits for the others, to 0.04 eV/Å or for 80 steps. A band that passes a resting place is split there. A top image that hasn't settled is then moved on its own, by BFGS. A hop is given up if its ends relax to other places, if over 0.12 eV/Å is left on its top image, or if an atom jumps over 2.2 Å between images. In a larger cell BFGS relaxes each form and saddle to 0.01 eV/Å or for 110 steps, with a saddle kept from moving along its band. Any band still running 120 minutes into the search is stopped, and so is any relaxation at 180 minutes. Within one search, any second potential only recalculates the energies, with no atom moved, and its figures aren't given here."]}, "run_times": {"this_calculation": ["The learned potential PET-MAD, relaxations and nudged elastic bands for an interstitial's hops (55 atoms, at least 5 paths, minima and saddles relaxed again with 325 atoms): 4.6 min on 16 vCPUs (Intel Xeon).", "The learned potential PET-OMat, relaxations and nudged elastic bands for an interstitial's hops (55 atoms, at least 8 paths, minima and saddles relaxed again with 325 atoms): 4.4 min on 16 vCPUs (AMD EPYC).", "Together these used 2.4 vCPU-hours."]}}